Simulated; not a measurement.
{"material": "amorphous SiO₂/largely crystalline HfO₂ with an oxide layer of 50% B and 50% Ca", "family": "dipole layers between amorphous silica and largely crystalline hafnia", "design": {"dopant": "Ca", "codopant": "B", "share": 50}, "added_cations_1e14_per_cm2": {"B": 3.63, "Ca": 3.63}, "method": "Learned potentials made this structure. NEP89 quenched the two films, and PET-MAD relaxed them, and then, with every mass set to 25 u, melted the middle of the stack at 5000 K, held it at 3200 K for 4.5 ps, cooled it to 1400 K in 9 ps and then to 100 K, and relaxed it. r²SCAN at 500 eV (PAW, Γ point, dipole correction) then relaxed it for up to 12 steps, towards 0.12 eV/Å. Atoms tagged 0 stayed where the potentials put them, and those tagged 2 moved as one body. The undoped stacks' and crystalline oxides' values were calculated beforehand in the DFT code, with the same PAW files. A threshold shift is the vacuum step of a blank, which is the same stack with a layer of HfO₂, less this stack's.", "check_against_measurements": "This method missed its check: for six elements, differences between mean shifts were 0.32 V off, where 0.25 was allowed and predicting no change gives 0.44. That supports a large change's direction, and not its size. The other quantities are unchecked. No measured shift was compared for B. No measured shift was compared for Ca.", "limits": "There is no silicon channel, gate metal or fixed charge, and the layer was put at the interface by hand. The potentials have no explicit long-range electrostatics. PET-MAD's energies favour large dipoles more than r²SCAN's do, so it probably exaggerates differences between layers. The slab's free faces can set its gap. The melt's height is fixed by an assumed volume for each oxide, which the added thickness mostly repeats.", "note": "This is one small glass. Its step scatters from glass to glass by 0.6 to 1.2 V, depending on the layer, so only the mean of many is a prediction. A state's shares are as the DFT code divides it among the atoms, and another division would give other shares.", "zero_of_the_shifts": "The blank only adds HfO₂ to HfO₂, which should shift nothing, yet its vacuum step lies 0.26 ± 0.05 V from that of the stack with no layer, for an unknown cause. So the zero of these shifts is unsure by about that much, and those from the blank were mostly more negative than the measured ones.", "threshold_shift_of_all_cells_V": {"mean": -0.657, "standard_error": 0.076, "cells": 128, "mean_from_the_stack_with_no_layer": -0.392}, "r2SCAN": {"vacuum_step_hafnia_less_silica_eV": -1.757, "slab_gap_eV": 3.579, "highest_filled_state_shares": {"Si": 0.0, "O": 0.92, "Hf": 0.01, "B": 0.03, "Ca": 0.04}, "lowest_empty_state_shares": {"Si": 0.0, "O": 0.39, "Hf": 0.61, "B": 0.0, "Ca": 0.0}, "threshold_shift_V": -0.335, "largest_force_left_eV_per_angstrom": 0.073, "dopants": {"B": {"effective_coordination_number": 2.95, "oxygen_bond_angstrom": 1.367, "share_of_its_oxygens_on_Si": 0.5, "share_of_its_oxygens_on_Hf": 0.33}, "Ca": {"effective_coordination_number": 4.05, "oxygen_bond_angstrom": 2.326, "share_of_its_oxygens_on_Si": 0.23, "share_of_its_oxygens_on_Hf": 0.69}}, "Si_O_Si_bridges": 44, "oxygens_on_one_Si": 8, "O_O_bonds": 0}, "structure_from_the_learned_potentials": {"cell_angstrom": [10.5, 10.5, 29.0], "elements": "Si O Si Si Si O O O O Si O O Si O O O O O Si O O Si O O Si Si O Si O Si O O O O Si O O Si O Si O O O Si Si O Si Si Si O Si O O O Si O O O O O O O O Si O O O O O Si O O O Hf Hf Hf Hf Hf Hf O Hf O Hf O O O O O Hf Hf O O O O Hf O O O Hf O O O O O Hf O O O O Hf Hf Hf Hf O O O O O O O O Hf O Hf O O O Hf O O O O Hf O O O O Hf O Hf O O Hf O O B Ca B O O O B Ca O O Ca Ca O O B O O", "tags": "111101100011101111100011001001100010010001111001001111000110010000110111121221211111212122211222211112121211212212112211112112211122112222221222111111111111111111", "positions_angstrom": [[9.362, 7.438, 12.403], [9.659, 0.191, 12.298], [6.515, 8.32, 11.888], [2.641, 7.846, 9.624], [8.864, 7.868, 6.572], [9.92, 2.685, 12.076], [2.114, 7.266, 11.066], [5.533, 2.681, 6.909], [7.373, 4.471, 6.269], [2.384, 2.802, 9.125], [6.98, 0.793, 15.07], [9.366, 4.42, 10.464], [5.08, 5.59, 11.916], [10.433, 10.126, 8.8], [3.356, 9.344, 9.751], [8.879, 1.3, 10.007], [9.356, 7.608, 10.727], [3.121, 1.565, 9.866], [8.1, 7.504, 9.664], [9.747, 3.645, 5.62], [7.304, 3.575, 8.713], [9.928, 2.061, 6.0], [6.05, 4.74, 12.845], [10.319, 8.508, 13.214], [4.35, 5.27, 9.029], [6.373, 3.944, 7.42], [1.012, 0.219, 14.314], [0.784, 9.171, 7.788], [3.167, 4.187, 8.91], [2.116, 6.107, 12.236], [1.139, 4.88, 11.842], [6.188, 0.344, 5.89], [8.029, 0.079, 7.736], [1.421, 7.861, 8.473], [0.175, 3.792, 11.148], [2.064, 2.247, 7.661], [4.922, 0.519, 8.243], [6.065, 2.095, 14.719], [10.311, 8.581, 6.651], [8.949, 4.845, 6.402], [3.718, 6.763, 9.108], [9.62, 6.03, 13.033], [7.802, 7.904, 12.782], [8.429, 4.656, 9.22], [4.124, 0.315, 9.646], [1.906, 10.106, 7.105], [2.13, 1.106, 6.528], [8.967, 1.453, 11.615], [5.07, 1.144, 6.743], [5.334, 5.141, 7.76], [5.967, 0.733, 12.217], [5.372, 7.193, 12.017], [5.204, 0.586, 10.814], [7.589, 5.972, 9.646], [7.746, 10.481, 6.13], [3.649, 1.097, 5.944], [9.071, 6.394, 5.897], [5.16, 5.02, 10.407], [7.02, 3.366, 14.444], [9.815, 1.931, 7.629], [0.899, 1.515, 5.53], [6.042, 9.658, 12.669], [9.45, 4.824, 7.959], [9.256, 0.728, 8.568], [8.181, 7.773, 8.057], [7.981, 8.925, 5.69], [3.561, 5.38, 12.416], [7.408, 1.464, 12.079], [8.751, 1.072, 5.413], [10.176, 10.045, 13.689], [6.95, 8.47, 10.328], [1.058, 3.066, 9.998], [0.428, 8.305, 18.494], [7.061, 9.002, 23.158], [5.139, 7.34, 18.088], [8.811, 6.417, 22.059], [5.308, 1.166, 22.056], [3.507, 4.663, 19.451], [5.309, 6.415, 22.06], [8.85, 6.119, 19.933], [7.055, 4.829, 19.395], [6.99, 0.926, 17.928], [8.797, 2.18, 18.039], [3.388, 3.254, 17.835], [1.808, 10.296, 23.528], [10.468, 0.723, 18.003], [0.064, 5.009, 21.58], [1.844, 6.053, 19.784], [0.06, 9.004, 23.159], [1.809, 6.416, 22.064], [0.056, 10.258, 21.575], [1.835, 0.508, 19.794], [1.807, 3.414, 19.77], [3.558, 10.253, 21.572], [0.06, 3.752, 23.161], [7.061, 2.279, 21.769], [1.807, 2.602, 23.584], [7.027, 6.425, 18.055], [9.03, 7.242, 18.119], [3.804, 0.683, 17.906], [0.02, 5.829, 17.874], [8.811, 7.853, 23.586], [8.785, 0.912, 19.923], [5.309, 10.294, 23.529], [7.026, 10.245, 19.5], [0.061, 7.534, 21.769], [1.935, 6.833, 13.672], [7.083, 3.461, 17.79], [8.808, 10.295, 23.533], [3.742, 10.022, 19.484], [8.811, 1.166, 22.058], [3.56, 9.002, 23.157], [10.38, 9.975, 19.453], [1.809, 7.856, 23.587], [5.299, 0.943, 19.947], [5.52, 8.896, 19.372], [7.062, 10.252, 21.573], [3.559, 7.528, 21.771], [3.178, 8.457, 18.349], [8.538, 8.976, 19.09], [3.64, 5.928, 17.789], [5.332, 2.277, 17.997], [0.059, 2.286, 21.766], [1.74, 1.936, 18.162], [8.992, 7.374, 16.205], [7.061, 7.529, 21.77], [8.807, 5.044, 23.53], [1.798, 6.938, 17.706], [8.798, 3.618, 19.592], [2.116, 7.912, 15.839], [5.31, 2.602, 23.583], [3.556, 5.001, 21.577], [0.101, 4.584, 19.477], [5.227, 6.117, 19.935], [7.057, 5.003, 21.575], [3.559, 2.279, 21.769], [5.308, 5.043, 23.533], [3.558, 3.75, 23.16], [8.811, 2.603, 23.586], [1.807, 1.168, 22.055], [5.299, 3.626, 19.541], [5.31, 7.853, 23.584], [7.06, 3.75, 23.158], [1.809, 5.045, 23.54], [5.007, 2.422, 15.897], [6.771, 4.678, 14.032], [2.902, 3.654, 15.541], [1.367, 1.465, 14.921], [8.925, 1.771, 16.039], [5.319, 8.328, 16.41], [5.209, 1.568, 13.395], [8.341, 0.796, 15.339], [7.183, 7.965, 15.105], [0.15, 3.203, 17.849], [2.002, 1.326, 16.178], [3.424, 9.738, 16.105], [9.545, 5.396, 15.124], [8.98, 10.171, 14.809], [1.62, 5.67, 15.771], [1.895, 6.804, 15.04], [1.336, 2.658, 14.359], [7.221, 5.706, 14.726]]}, "structure_after_r2SCAN": {"cell_angstrom": [10.5, 10.5, 29.0], "elements": "Si O Si Si Si O O O O Si O O Si O O O O O Si O O Si O O Si Si O Si O Si O O O O Si O O Si O Si O O O Si Si O Si Si Si O Si O O O Si O O O O O O O O Si O O O O O Si O O O Hf Hf Hf Hf Hf Hf O Hf O Hf O O O O O Hf Hf O O O O Hf O O O Hf O O O O O Hf O O O O Hf Hf Hf Hf O O O O O O O O Hf O Hf O O O Hf O O O O Hf O O O O Hf O Hf O O Hf O O B Ca B O O O B Ca O O Ca Ca O O B O O", "tags": "111101100011101111100011001001100010010001111001001111000110010000110111121221211111212122211222211112121211212212112211112112211122112222221222111111111111111111", "positions_angstrom": [[9.31, 7.258, 12.324], [9.649, 0.054, 12.189], [6.479, 8.187, 11.866], [2.628, 7.831, 9.617], [8.864, 7.868, 6.572], [9.882, 2.597, 12.07], [2.087, 7.21, 11.039], [5.533, 2.681, 6.909], [7.373, 4.471, 6.269], [2.384, 2.802, 9.125], [6.879, 0.504, 14.939], [9.345, 4.35, 10.456], [5.046, 5.447, 11.904], [10.433, 10.126, 8.8], [3.323, 9.335, 9.753], [8.834, 1.295, 9.992], [9.332, 7.516, 10.672], [3.13, 1.562, 9.865], [8.064, 7.452, 9.634], [9.747, 3.645, 5.62], [7.304, 3.575, 8.713], [9.928, 2.061, 6.0], [5.923, 4.49, 12.825], [10.309, 8.306, 13.077], [4.35, 5.27, 9.029], [6.373, 3.944, 7.42], [0.952, -0.046, 14.19], [0.784, 9.171, 7.788], [3.167, 4.187, 8.91], [2.087, 6.019, 12.169], [1.104, 4.792, 11.819], [6.188, 0.344, 5.89], [8.029, 0.079, 7.736], [1.421, 7.861, 8.473], [0.14, 3.702, 11.134], [2.064, 2.247, 7.661], [4.922, 0.519, 8.243], [5.953, 1.815, 14.667], [10.311, 8.581, 6.651], [8.949, 4.845, 6.402], [3.718, 6.763, 9.108], [9.526, 5.837, 12.934], [7.776, 7.765, 12.738], [8.432, 4.629, 9.212], [4.105, 0.295, 9.625], [1.906, 10.106, 7.105], [2.13, 1.106, 6.528], [8.943, 1.356, 11.598], [5.07, 1.144, 6.743], [5.334, 5.141, 7.76], [5.947, 0.599, 12.166], [5.369, 7.038, 12.062], [5.228, 0.507, 10.752], [7.564, 5.927, 9.62], [7.746, 10.481, 6.13], [3.649, 1.097, 5.944], [9.071, 6.394, 5.897], [5.176, 4.964, 10.379], [6.871, 3.119, 14.463], [9.815, 1.931, 7.629], [0.899, 1.515, 5.53], [5.98, 9.524, 12.612], [9.45, 4.824, 7.959], [9.256, 0.728, 8.568], [8.181, 7.773, 8.057], [7.981, 8.925, 5.69], [3.512, 5.274, 12.339], [7.395, 1.328, 12.1], [8.751, 1.072, 5.413], [10.118, 9.824, 13.55], [6.893, 8.376, 10.31], [1.037, 3.01, 9.981], [0.313, 7.704, 18.443], [6.94, 8.325, 23.034], [5.019, 6.742, 17.933], [8.69, 5.74, 21.935], [5.188, 0.489, 21.932], [3.396, 4.071, 19.331], [5.188, 5.738, 21.936], [8.738, 5.489, 19.812], [6.936, 4.227, 19.273], [6.89, 0.324, 17.786], [8.689, 1.604, 17.944], [3.282, 2.664, 17.783], [1.687, 9.62, 23.403], [10.349, 0.136, 17.866], [-0.057, 4.332, 21.455], [1.728, 5.445, 19.655], [-0.061, 8.327, 23.034], [1.688, 5.739, 21.939], [-0.064, 9.581, 21.45], [1.722, -0.108, 19.67], [1.686, 2.816, 19.679], [3.437, 9.576, 21.448], [-0.061, 3.075, 23.036], [6.94, 1.602, 21.644], [1.686, 1.925, 23.46], [6.917, 5.836, 17.94], [8.912, 6.655, 18.014], [3.712, 0.077, 17.785], [-0.097, 5.242, 17.728], [8.69, 7.176, 23.462], [8.662, 0.299, 19.805], [5.188, 9.617, 23.405], [6.916, 9.639, 19.365], [-0.06, 6.858, 21.644], [1.886, 6.716, 13.613], [6.958, 2.875, 17.7], [8.687, 9.618, 23.409], [3.637, 9.406, 19.357], [8.69, 0.49, 21.934], [3.439, 8.325, 23.033], [10.26, 9.392, 19.321], [1.689, 7.179, 23.463], [5.193, 0.32, 19.825], [5.425, 8.291, 19.207], [6.941, 9.575, 21.449], [3.438, 6.851, 21.647], [3.079, 7.823, 18.29], [8.424, 8.385, 18.955], [3.502, 5.319, 17.608], [5.221, 1.685, 17.92], [-0.062, 1.609, 21.641], [1.622, 1.368, 18.079], [8.934, 6.944, 16.127], [6.94, 6.852, 21.645], [8.686, 4.367, 23.406], [1.671, 6.397, 17.604], [8.684, 3.008, 19.482], [1.958, 7.566, 15.844], [5.189, 1.925, 23.458], [3.435, 4.324, 21.453], [-0.017, 3.996, 19.349], [5.088, 5.498, 19.789], [6.936, 4.326, 21.45], [3.438, 1.602, 21.645], [5.187, 4.366, 23.408], [3.438, 3.074, 23.036], [8.69, 1.926, 23.462], [1.686, 0.491, 21.931], [5.186, 3.011, 19.46], [5.189, 7.176, 23.459], [6.939, 3.073, 23.034], [1.689, 4.368, 23.415], [4.887, 2.009, 15.856], [6.66, 4.416, 13.996], [2.821, 3.333, 15.574], [1.304, 1.152, 14.861], [8.839, 1.414, 15.928], [5.211, 7.797, 16.298], [5.118, 1.404, 13.31], [8.239, 0.479, 15.191], [7.153, 7.646, 15.046], [0.047, 2.624, 17.765], [1.939, 0.902, 16.093], [3.36, 9.29, 15.938], [9.481, 5.015, 14.95], [8.88, 9.88, 14.631], [1.479, 5.338, 15.576], [1.77, 6.533, 14.955], [1.25, 2.384, 14.393], [7.175, 5.441, 14.643]]}, "run_times": ["melt and quench of 2 cells with the learned potential PET-MAD, 64 runs (162 atoms): 2,116 to 6,489 s each on 4 vCPUs (AMD EPYC, Intel Xeon).", "r²SCAN relaxation, 128 runs (162 atoms): 113 to 1,052 s each on 16 vCPUs (AMD EPYC, Intel Xeon).", "HSE06 single point, 4 runs (162 atoms): 430 to 796 s each on 16 vCPUs (AMD EPYC, Intel Xeon)."]}